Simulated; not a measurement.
{"formula": "MgCd3Se4", "space_group": "P-43m", "property": "point defect", "of": {"defect": "Cd on Se's site"}, "method": {"name": "DD-RSH-CAM supercell at one k-point, with the atoms held where r²SCAN+rVV10 left them after a search in PBEsol, and corrected for its size", "program": "VASP 6.6.1, with our DFT code for the band gap and the permittivities, and pydefect 0.10.1 for the correction", "known_error": "This sort of defect wasn't checked systematically, but donors' levels deeper than 0.1 eV were 0.4 eV from measured ones on average, and anion vacancies' 0.2 eV."}, "notes": ["Charges from +2 to −4 were calculated, in a supercell of 48 atoms whose images lie 10.5 Å apart. There, at one mean-value k-point, away from Γ, VASP relaxed 19 defect structures with PBEsol, and then, with r²SCAN+rVV10, the best at each charge that the defect held. A relaxation stops, often at its first step in the second functional, once it is predicted to gain under 4 meV more in the first or 8 meV in the second, and that gain is counted. One that runs out of steps may have up to 50 meV left. The size correction (after Kumagai and Oba) uses a static permittivity of 8.8.", "VASP then ran DD-RSH-CAM on four of the defect's structures and on the perfect cell, with the atoms held. Those are the states that were stable in r²SCAN or might become so, and the hybrid hasn't tested any other charge. The valence-band top is the perfect cell's highest level, moved by r²SCAN's step from its k-point to the true top, and the gap of 2.6 eV is DD-RSH-CAM's by our DFT code. DD-RSH-CAM's share of exact exchange falls from 100% at short range to 17% at long range, which is the inverse of the crystal's electronic permittivity, and is half way between at 0.4 Å.", "Only the nearest neighbours are listed, so longer bonds may be left out.", "The remaining notes are on the crystal's structure and ground state.", "The gap in r²SCAN+rVV10 is typically 20 to 30% too narrow, by our tests."], "caution": "Some of these results are doubtful; see the notes after them.", "structure": {"cell": {"a": 6.057}, "sites": [["Mg", "1a", 0, 0, 0], ["Cd", "3c", 0, 0.5, 0.5], ["Se", "4e", 0.2446, 0.2446, 0.2446]], "relaxed_in": "r²SCAN+rVV10", "starting_structure": "a calculated one from the Open Quantum Materials Database"}, "values": {"host_band_gap_eV": 2.64, "stable_charges": null, "transition_levels": [{"charges": "+2/0", "above_valence_band_eV": null, "below_conduction_band_eV": null}]}, "ground_state": {"method": "r²SCAN+rVV10", "program": "our DFT code", "energy_above_hull_meV_per_atom": 8, "magnetic_order": "none"}, "notes_on_the_results": {"notes": ["As the Fermi level rises through the gap, the defect's charge seems to go from +2 to 0. (+2/0) isn't settled: at a charge of +1, the search for a trapped electron found only one that has at most a quarter of its orbital on any one atom, and whose depth this method can't give. Such a carrier can still be a small polaron that one atom shares with its neighbours. By r²SCAN or r²SCAN+rVV10, with the self-interaction taken out, most that we examined had over two thirds of their orbital on seven atoms. Whatever that state's energy, the charges +2 and 0 cross 2.08 eV above the valence-band top and 0.56 eV below the conduction-band bottom. The charge of 0 may not be stable at all, since the state at a charge of +1 may lie lower. No negative state was found to be stable in the gap (though the crossing (0/−1) lies only 0.42 eV inside the conduction band).", "Counting from the valence-band top, the study from r²SCAN+rVV10's energies, in HSE06's gap of 2.0 eV, has (+2/0) unsettled at 1.45 eV. Not all of that study's levels are settled.", "At a charge of 0, it has 3 Cd at 2.64 to 2.77 Å and 1 Mg at 2.88 Å, where Se had 1 Mg at 2.57 Å and 3 Cd at 2.64 Å, and 3 Cd atoms have moved 0.8 to 0.9 Å off their sites. At a charge of +2, it has 3 Cd at 2.97 Å and 3 Se at 3.52 Å, where Se had 1 Mg at 2.57 Å and 3 Cd at 2.64 Å (of which 1 Mg is now 4.17 Å away), and lies 1.1 Å off the site."]}, "run_times": {"this_property": ["Our DFT code, r²SCAN DFPT permittivity and Born charges with their ground state (8 atoms, 5×5×5 k-mesh, further k-points of its own for the field's response): 21 s on 16 vCPUs (AMD EPYC).", "Our DFT code, RPA@r²SCAN dielectric matrix at one q-point with its ground state (8 atoms, 4 k-points, 927 empty bands, 150 eV screening cutoff): 15 s on 16 vCPUs (AMD EPYC).", "Our DFT code, DD-RSH-CAM single point (8 atoms, 54 k-points): 28 s on 16 vCPUs (AMD EPYC).", "Our DFT code, r²SCAN single point, 2 runs (8 atoms): 5 s (54 k-points) and 8 s (256 k-points) on 4 vCPUs.", "Our DFT code, r²SCAN single point with band energies, 3 runs (8 atoms): from 3 s (54 k-points, bands at 2 k-points) to 10 s (5×5×5 k-mesh, bands at 4 k-points) on 4 vCPUs, summing to 23 s.", "Our DFT code, HSE06 single point (8 atoms, 54 k-points): 14 s on 16 vCPUs (AMD EPYC).", "Our DFT code, r²SCAN DFPT Γ-point phonons, permittivity and Born charges with their ground state (8 atoms, 5×5×5 k-mesh, further k-points of its own for the field's response): 40 s on 16 vCPUs (AMD EPYC).", "pydefect, finite-size charge corrections, 29 runs: 2 to 4 s each on 4 vCPUs (AMD EPYC), summing to 72 s.", "Its runs, timed or not, include those on the perfect crystal, and the semilocal search for the defect's structures."]}}